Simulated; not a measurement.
{"formula": "Hf2PdH2", "space_group": "I4/mmm", "property": "plasma frequency and Fermi velocity", "method": {"name": "r²SCAN", "program": "The DFT code and BoltzTraP2 26.3.1", "known_error": "In our tests on 28 metals, its plasma frequencies missed the measured ones by 13% in the median and were mostly too high, most of all in the magnets Fe and FeSn, at 1.7 and 2.6 times the measured."}, "notes": ["BoltzTraP2 interpolated the bands from 278 irreducible k-points. The sums over the Fermi surface are at 300 K, without spin–orbit coupling. The plasma frequency is Drude's, unscreened. All electrons are taken to have one mean free path λ, which isn't calculated. Correlations that make electrons heavier are left out."], "values": {"plasma_frequency_eV": 5.02, "rms_fermi_velocity_1e5_m_per_s": 4.1, "resistivity_times_mean_free_path_1e-16_ohm_m2": 8.79, "lowest_plasma_frequency_eV": 4.98, "highest_plasma_frequency_eV": 5.03, "resistivity_times_mean_free_path_along_best_axis_1e-16_ohm_m2": 8.69, "resistivity_times_mean_free_path_along_worst_axis_1e-16_ohm_m2": 9.01}, "structure": {"cell": {"a": 3.201, "c": 12.17}, "sites": [["Hf", "4e", 0, 0, 0.3576], ["Pd", "2a", 0, 0, 0], ["H", "4d", 0, 0.5, 0.25]], "relaxed_in": "r²SCAN", "starting_structure": "a calculated one from the Materials Project"}, "ground_state": {"method": "r²SCAN", "program": "dft", "energy_above_hull_meV_per_atom": 51, "magnetic_order": "none"}, "notes_on_the_results": {"notes": ["The plasma frequency is 5.03 eV in the ab plane and 4.98 along c, with a root mean square of 5.02. On their own k-mesh, these sums have 0.71 states per eV and atom at the Fermi level.", "The resistivity times λ is 8.69 × 10⁻¹⁶ Ω m² in the ab plane and 9.01 along c, with a harmonic mean of 8.79."]}, "run_times": {"this_property": ["r²SCAN single point with band energies, 3 runs (5 atoms, 800 k-points): from 8 s (bands at 108 k-points) to 17 s (bands at 320 k-points) on 4 vCPUs (AMD EPYC), summing to 34 s.", "BoltzTraP2, band interpolation and Boltzmann transport, 2 runs (5 atoms, 3 bands): 6 s (108 irreducible k-points) and 7 s (278 irreducible k-points) on 4 vCPUs (AMD EPYC).", "Together these used 3.1 vCPU-minutes."]}}